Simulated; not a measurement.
{"formula": "RuAsP", "space_group": "Pmn2_1", "property": "dielectric response", "method": {"name": "r²SCAN perturbation theory, at 0 K", "program": "dft"}, "notes": ["In our tests on crystals that have gaps under 1.5 eV and no Pb or Bi, the electronic permittivity was up to 40% off.", "The indices and the reflectance, at normal incidence, hold well below the gap and above the vibrations, and the polarisability is by Clausius and Mossotti's relation. A single permittivity is a mean over directions, and the single index and the reflectance follow from the mean electronic permittivity. The principal indices are listed lowest first, and the birefringence is their spread.", "Tensors have x along a and y in the plane of a and b, and a Born tensor is that of the atom at its site's listed position, with a row for each direction of the field.", "The listed frequencies are harmonic, at Γ and transverse, with each degenerate set given once. Stability away from Γ wasn't calculated.", "The static permittivity is for a cell that keeps its shape, so it leaves out any part from a piezoelectric strain."], "caution": "Some of these results are doubtful; see the notes after them.", "structure": {"cell": {"a": 2.947, "b": 5.284, "c": 6.049}, "sites": [["Ru", "2a", 0, 0.2332, 0], ["As", "2a", 0, 0.4119, 0.3769], ["P", "2a", 0, 0.0772, 0.6367]], "relaxed_in": "r²SCAN", "starting_structure": "a calculated one from the Open Quantum Materials Database"}, "values": {"static_permittivity": 30.1, "electronic_permittivity": 18.7, "ionic_permittivity": 11.4, "refractive_index": 4.32, "principal_refractive_indices": [4.02, 4.374, 4.562], "birefringence": 0.542, "reflectance_below_the_gap": 0.39, "electronic_polarisability_Å3_per_formula_unit": 9.61, "static_permittivity_tensor": [[34.2, 0, 0], [0, 28.3, 0], [0, 0, 27.9]], "electronic_permittivity_tensor": [[16.2, 0, 0], [0, 19.1, 0], [0, 0, 20.8]], "born_charges_e": [{"site": "Ru", "mean": -5.91, "tensor": [[-6.73, 0, 0], [0, -5.98, 0.24], [0, 1.16, -5.03]]}, {"site": "As", "mean": 2.84, "tensor": [[3.47, 0, 0], [0, 2.8, 0.19], [0, 0.01, 2.24]]}, {"site": "P", "mean": 3.08, "tensor": [[3.26, 0, 0], [0, 3.18, 0.08], [0, 0, 2.79]]}], "infrared_active_frequencies_cm-1": [176, 178, 204, 226, 229, 272, 274, 282, 367, 396, 403, 449], "permittivity_that_each_adds": [3.03, 0.27, 0.43, 0.72, 0.24, 0.59, 1.78, 3.0, 0.35, 0.43, 0.26, 0.34], "other_optical_frequencies_cm-1": [139, 189, 253], "highest_polar_longitudinal_frequency_cm-1": 466}, "ground_state": {"method": "r²SCAN", "program": "dft", "energy_above_hull_meV_per_atom": 6, "magnetic_order": "none"}, "notes_on_the_results": {"notes": ["The k-mesh may be coarse for the vibrations. It wasn't refined further, since a small error in their forces would change the static permittivity by under 4%.", "The least direct gap is only 1.04 eV in r²SCAN, whose gaps are usually too narrow, so the electronic permittivity and the figures that grow with it may be too large. In our tests r²SCAN's ε∞ was 7% above measurement in GaAs, but 29% in Cu₂O, whose band edge has d states.", "Of the 11.4 that the ions add to the mean permittivity, 3.03 comes from the vibration at 176 cm⁻¹ (kinetic energy 64% As and 29% Ru), 3.00 from that at 282 cm⁻¹ (78% P and 22% Ru) and 1.78 from that at 274 cm⁻¹ (62% As and 37% Ru). The polar vibrations' mean frequency, weighted by what each adds and taken over inverse squares, is 231 cm⁻¹.", "The lowest optical vibration's kinetic energy is 98% As, and the highest one's 89% P.", "The remaining notes are on the crystal's structure and ground state.", "At its size, the gap in r²SCAN is typically 20 to 40% too narrow, by our tests, and can be under half the real one."], "on_the_method": {"known_error": "In our tests against measurements, in r²SCAN, electronic permittivities over 5, in transition metals' compounds, were typically 16% too high (12 crystals), and static ones from 20 to 40 were 16% off (20, mostly measured at room temperature)."}}, "run_times": {"this_property": ["r²SCAN DFPT Γ-point phonons, permittivity and Born charges with their ground state (6 atoms, 270 k-points, further k-points of its own for the field's response): 35 s on 16 vCPUs (AMD EPYC)."]}}